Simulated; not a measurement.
{"formula": "CdZnTe2", "space_group": "P3m1", "property": "point defect", "of": {"defect": "interstitial Te"}, "method": {"name": "r²SCAN+rVV10 supercell at one k-point, searched from several starting structures in PBEsol, corrected for its size, and set against HSE06's band edges", "program": "VASP 6.6.1, with our DFT code for the band edges and the permittivity, and pydefect 0.10.1 for the correction"}, "notes": ["Charges from +2 to −2 were calculated, in a supercell of 48 atoms whose images lie 11.5 Å apart. There, at one mean-value k-point, away from Γ, VASP relaxed 16 defect structures with PBEsol, and then, with r²SCAN+rVV10, the best at each charge that the defect held. A relaxation stops, often at its first step in the second functional, once it is predicted to gain under 4 meV more in the first or 8 meV in the second, and that gain is counted. One that runs out of steps may have up to 50 meV left. The size correction (after Kumagai and Oba) uses a static permittivity of 10.1 to 10.5 by axis.", "Each charge's spin was chosen at a k-point that splits degenerate levels, and in PBEsol unless another came close there, so a higher one may be the true one. Only its likeliest places were calculated, so a lower one may have been missed. Only the nearest neighbours are listed, so longer bonds may be left out.", "The remaining notes are on the crystal's structure and ground state.", "The gap in r²SCAN+rVV10 is typically 20 to 30% too narrow, by our tests.", "With spin–orbit coupling a gap in r²SCAN+rVV10 is usually too narrow, so it needn't be nearer the real one than the gap without."], "caution": "Some of these results are doubtful; see the notes after them.", "structure": {"cell": {"a": 4.434, "c": 7.355}, "sites": [["Cd", "1a", 0, 0, 0], ["Zn", "1b", "1/3", "2/3", 0.4924], ["Te", "1a", 0, 0, 0.3819], ["Te", "1b", "1/3", "2/3", 0.8508]], "relaxed_in": "r²SCAN+rVV10", "starting_structure": "a calculated one from the Alexandria database"}, "values": {"stable_charges": null, "transition_levels": null, "formation_energy_with_fermi_level_at_valence_band_top_eV": null, "formation_energy_with_fermi_level_in_mid_gap_eV": null}, "ground_state": {"method": "r²SCAN+rVV10", "program": "our DFT code", "energy_above_hull_meV_per_atom": 25, "magnetic_order": "none"}, "notes_on_the_results": {"notes": ["The band edges are HSE06's, by our DFT code, 1.7 eV apart. Aligned by the mean electrostatic potential, HSE06's valence-band top lies 0.23 eV below r²SCAN+rVV10's, and its conduction-band bottom 0.22 eV above r²SCAN+rVV10's, whose gap is 1.24 eV with the supercell's settings. These values leave out spin–orbit coupling, which narrows the ground state's gap by 0.27 eV. Unless it is said below, a deep level stays put while those edges move, so its depth changes by that edge's shift.", "The defect's levels aren't settled, since at a charge of −2 the whole cell rearranged. Started from the same rearrangement, the perfect supercell gains nothing that matters in PBEsol, so the rearrangement is the defect's own, and reaches too far for this cell.", "The study goes on without counting those runs of the defect, so none of the numbers below is settled. That leaves no calculated state at a charge of −2, though one there may be stable. It may lie far lower, so any formation energy below may be far too high, and any charge beyond those that were calculated is a guess. As the Fermi level rises through the gap, the defect's charge goes from +1 to 0. (+1/0) lies 0.13 eV above the valence-band top and 1.55 eV below the conduction-band bottom.", "At a charge of 0, it has 1 Zn at 2.56 Å, 1 Te at 2.76 Å and 1 Cd at 2.89 Å, and one Te atom has moved 1.4 Å away from it. At a charge of +1, with one unpaired electron and 60% of the atoms' spin on two Te, it has 1 Zn at 2.60 Å, 1 Te at 2.72 Å and 1 Cd at 3.04 Å, and one Te atom has moved 1.3 Å away from it.", "Formation energy, not settled: 1.57 eV with the Fermi level in mid-gap (1.43 eV at the valence-band top and 1.57 eV at the conduction-band bottom), under the conditions of growth that favour the defect most, with a chemical potential, counted from the element at 0 K, of 0.00 eV for Te, in equilibrium with elemental Te. Under the conditions that favour it least, it costs 1.03 eV more. These energies put the crystal 25 meV per atom above its competing phases of other formulas, which is within the functional's error, so it is taken as level with them, which narrows the chemical potentials' range or fixes them.", "At a charge of −2 at least one starting structure didn't settle, or rearranged the whole cell, and is left out.", "These further numbers aren't settled. A state at a charge of −2 isn't counted, since the whole cell rearranged. If it is counted, then by r²SCAN+rVV10's own states, at +2, +1, 0, −1 and −2, the uncounted state at a charge of −2 misses being stable by 0.15 eV.", "The remaining notes are on the crystal's structure and ground state.", "Another structure of this formula, one from the Materials Project in space group I-42d, lies 22 meV per atom below the crystal."], "on_the_method": {"known_error": "This sort of defect wasn't checked systematically, but donors' levels deeper than 0.1 eV were 0.4 eV from measured ones on average, and anion vacancies' 0.6 eV; formation energies were 0.5 eV off for Schottky and Frenkel pairs, nearly all in halides, and a like calculation of neutral oxygen vacancies was 0.8 eV off."}}, "run_times": {"this_property": ["Our DFT code, r²SCAN single point, 2 runs (4 atoms): 3 s (75 k-points) and 6 s (375 k-points) on 4 vCPUs (AMD EPYC).", "Our DFT code, r²SCAN single point with band energies, 2 runs (4 atoms, 75 k-points): 4 s (bands at 7 k-points) and 7 s (bands at 68 k-points) on 4 vCPUs (AMD EPYC).", "Our DFT code, HSE06 single point (4 atoms, 144 k-points): 20 s on 16 vCPUs (AMD EPYC).", "Our DFT code, r²SCAN single point with band energies (4 atoms, 196 k-points, bands at 4 k-points): 6 s on 4 vCPUs (AMD EPYC).", "Our DFT code, r²SCAN DFPT Γ-point phonons, permittivity and Born charges with their ground state (4 atoms, 240 k-points, 756-point k-mesh for the density and further k-points of its own for the field's response): 38 s on 16 vCPUs (AMD EPYC).", "pydefect, finite-size charge corrections, 15 runs: 2 s each on 4 vCPUs (AMD EPYC), summing to 30 s.", "Its runs, timed or not, include those on the perfect crystal, and any on an element, but not those behind its hull of competing phases."]}}